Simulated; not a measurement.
{"formula": "CoC8O4F4·4H2O", "space_group": "P-1", "property": "electric field gradients and quadrupole couplings", "method": {"name": "r²SCAN+U+rVV10 (U = 2.3 eV on Co)", "program": "dft", "known_error": "In our tests on 74 crystals, none a known magnet or with a U, 83 quadrupole couplings lay typically 10% from the measured ones, but small ones can be far off, and in four salts with nearly degenerate d orbitals Fe's Mössbauer splittings were mostly 1.6 to 3 times too large."}, "notes": ["The gradients are for atoms at rest. Vzz is the tensor's principal value of largest size. A coupling is the size of eQVzz/h, for the isotope's tabulated quadrupole moment Q (Stone, IAEA, INDC(NDS)-0833, 2021). A site's number counts its element's sites in the structure's order.", "The gradients are those of the magnetic state, whose order, uneven filling of the orbitals or slight distortion can give a site a gradient or an asymmetry that the structure's symmetry forbids. Where it makes a site's atoms differ, the largest is given. An NQR line leaves out the hyperfine field of that order, which would split it.", "Our tests had no ²H. Where water or a CH₃, NH₃ or NH₄ group turns, a measured coupling is an average, and can be far smaller.", "The remaining notes are on the crystal's structure and ground state.", "In our tests on oxides, the gap in r²SCAN with a U missed measured ones by 0.5 eV on average, and was about as often too wide as too narrow.", "r²SCAN+U+rVV10 can choose the wrong magnetic order, or give one to a crystal that really has none."], "caution": "Some of these results are doubtful; see the notes after them.", "structure": {"cell": {"a": 5.054, "b": 6.43, "c": 9.004, "alpha": 73.03, "beta": 91.15, "gamma": 74.65}, "sites": [["Co", "1a", 0, 0, 0], ["H", "2i", 0.1611, 0.174, 0.2119], ["H", "2i", 0.188, 0.5882, 0.0853], ["H", "2i", 0.3152, 0.6545, 0.9283], ["H", "2i", 0.4255, -0.0003, 0.1793], ["C", "2i", 0.1845, 0.3652, 0.7625], ["C", "2i", 0.3428, 0.4364, 0.6259], ["C", "2i", 0.3824, 0.3262, 0.5127], ["C", "2i", 0.4614, 0.6128, 0.6085], ["O", "2i", 0.0221, 0.5192, 0.8025], ["O", "2i", 0.2273, 0.1549, 0.8262], ["O", "2i", 0.2244, 0.0395, 0.1792], ["O", "2i", 0.2936, 0.6901, 0.0254], ["F", "2i", 0.264, 0.163, 0.5161], ["F", "2i", 0.4339, 0.7263, 0.7134]], "relaxed_in": "r²SCAN+U+rVV10 (U = 2.3 eV on Co)", "starting_structure": "a measured one from the Crystallography Open Database"}, "values": {"sites": {"Co": {"Vzz_1e21_V_per_m2": -9.97, "asymmetry": 0.85, "Vzz_axis": "at 86° to its shortest bond (to O)", "isotope": "59Co", "quadrupole_coupling_size_MHz": 101, "highest_NQR_line_MHz": 20.0}, "H1": {"Vzz_1e21_V_per_m2": 3.83, "asymmetry": 0.12, "isotope": "2H", "quadrupole_coupling_size_MHz": 0.264, "highest_NQR_line_MHz": 0.206}, "H2": {"Vzz_1e21_V_per_m2": 2.74, "asymmetry": 0.13, "isotope": "2H", "quadrupole_coupling_size_MHz": 0.189, "highest_NQR_line_MHz": 0.148}, "H3": {"Vzz_1e21_V_per_m2": 4.12, "asymmetry": 0.08, "isotope": "2H", "quadrupole_coupling_size_MHz": 0.285, "highest_NQR_line_MHz": 0.219}, "H4": {"Vzz_1e21_V_per_m2": 3.4, "asymmetry": 0.13, "isotope": "2H", "quadrupole_coupling_size_MHz": 0.235, "highest_NQR_line_MHz": 0.184}, "C1": {"Vzz_1e21_V_per_m2": 3.27, "asymmetry": 0.08}, "C2": {"Vzz_1e21_V_per_m2": 1.3, "asymmetry": 0.11}, "C3": {"Vzz_1e21_V_per_m2": 3.83, "asymmetry": 0.73}, "C4": {"Vzz_1e21_V_per_m2": 4.23, "asymmetry": 0.63}, "O1": {"Vzz_1e21_V_per_m2": -12.5, "asymmetry": 0.61, "isotope": "17O", "quadrupole_coupling_size_MHz": 7.72, "highest_NQR_line_MHz": 2.18}, "O2": {"Vzz_1e21_V_per_m2": -11.1, "asymmetry": 0.85, "isotope": "17O", "quadrupole_coupling_size_MHz": 6.89, "highest_NQR_line_MHz": 1.87}, "O3": {"Vzz_1e21_V_per_m2": -14.1, "asymmetry": 0.73, "isotope": "17O", "quadrupole_coupling_size_MHz": 8.75, "highest_NQR_line_MHz": 2.42}, "O4": {"Vzz_1e21_V_per_m2": -11.9, "asymmetry": 0.92, "isotope": "17O", "quadrupole_coupling_size_MHz": 7.34, "highest_NQR_line_MHz": 1.97}, "F1": {"Vzz_1e21_V_per_m2": 28.8, "asymmetry": 0.16}, "F2": {"Vzz_1e21_V_per_m2": 28.4, "asymmetry": 0.12}}}, "ground_state": {"method": "r²SCAN+U+rVV10", "program": "dft", "energy_above_hull_meV_per_atom": 202, "magnetic_order": "ferromagnetic", "kind_of_order_is_decided_in_this_method": false}, "notes_on_the_results": {"notes": ["By Löwdin's projections, Co's d orbitals hold 7.21 electrons, and dxy + dx²−y² − (dxz + dyz)/2 − dz² is −0.39, with z along the axis of Vzz. These counts move charge from anions to cations, so they compare only between sites with like neighbours, and to about 0.03 electron. A positive imbalance makes Vzz more positive, but uneven p orbitals, which aren't counted, often outweigh it.", "Where the asymmetry is near 1, Vzz's sign and axis say little.", "The remaining notes are on the crystal's structure and ground state.", "Its volume ends 7% smaller than in the measured structure from which it began. The calculation leaves out thermal and zero-point expansion.", "The magnetic order is undecided, since the lowest states are too close to rank with confidence.", "The electrons with a U may settle in several states, and this is the lowest that a search found in this cell."]}, "run_times": {"this_property": ["r²SCAN+U+rVV10 single point with electric field gradients (29 atoms, 160 k-points, spin-polarised): 1.9 min on 16 vCPUs (AMD EPYC).", "r²SCAN+U+rVV10 single point (29 atoms, 160 k-points, spin-polarised): 2.0 min on 16 vCPUs (AMD EPYC).", "Together these used 63 vCPU-minutes."]}}